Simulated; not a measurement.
{"formula": "Co2P3O10", "space_group": "C2/c", "property": "magnetic ordering temperature, exchange couplings and magnons", "method": {"name": "r²SCAN+U (U = 2.3 eV on Co) fit to collinear orders' energies, with a classical Monte Carlo", "program": "The DFT code and UppASD 6.0.2", "known_error": "On oxides and fluorides with a U it was mostly too low, and came within a quarter of the measured ordering temperature for 7 of 9 in our first test but only 1 of 11 in a second, where it gave 0.1 to 2 times the measured one, and it was far too high for a ferromagnetic iodide."}, "notes": ["These values belong to the calculated collinear order, which may well not be the real one, and another order would have others.", "The couplings are from the energies of collinear orders, with the relaxed crystal held. 21 runs were made, in cells of up to 60 atoms. The k-meshes have 24 to 45 points.", "The Curie–Weiss temperature is much rougher than an ordering temperature, and can have the wrong sign where couplings compete.", "A coupling's neighbours are the number of such pairs that an atom of its first site has, on average.", "With the same couplings, quantum spins S would have mean-field and Curie–Weiss temperatures (S + 1)/S times as large as these classical ones.", "With a U the couplings and magnons may still be too strong. Classical spins order too low, which can hide that in the temperature.", "The remaining notes are on the crystal's structure and ground state.", "In our tests on oxides, the gap in r²SCAN with a U missed measured ones by 0.5 eV on average, and was about as often too wide as too narrow.", "r²SCAN+U can choose the wrong magnetic order, or give one to a crystal that really has none."], "caution": "Some of these results are doubtful; see the notes after them.", "values": {"neel_temperature_K": 63, "mean_field_temperature_K": 175, "curie_weiss_temperature_K": 82, "model_keeps_the_order": true, "magnon_bandwidth_meV": 44, "fastest_magnon_speed_km_per_s": 7.4, "mean_spins_with_what_they_induce_μB": {"Co": 3.5}, "chief_couplings": [{"pair": "Co–Co", "distance_Å": 3.25, "neighbours": 1, "spins": "parallel", "J_meV": 9.0}, {"pair": "Co–Co", "distance_Å": 4.67, "neighbours": 1, "spins": "parallel", "J_meV": 24.3}, {"pair": "Co–Co", "distance_Å": 6.19, "neighbours": 2, "spins": "opposed", "J_meV": -6.0}]}, "structure": {"cell": {"a": 13.455, "b": 7.894, "c": 9.384, "beta": 114.44}, "sites": [["Co", "8f", 0.2634, -0.0451, 0.0111], ["P", "4e", 0, 0.5725, 0.25], ["P", "8f", 0.1856, 0.2322, 0.7511], ["O", "8f", 0.0623, 0.3035, 0.6816], ["O", "8f", 0.0786, 0.472, 0.3846], ["O", "8f", 0.1827, 0.0555, 0.8118], ["O", "8f", 0.2127, 0.2292, 0.6071], ["O", "8f", 0.242, 0.1483, 0.125]], "relaxed_in": "r²SCAN+U (U = 2.3 eV on Co)", "starting_structure": "a calculated one from the Materials Project"}, "ground_state": {"method": "r²SCAN+U", "program": "dft", "energy_above_hull_meV_per_atom": 53, "magnetic_order": "antiferromagnetic"}, "notes_on_the_results": {"notes": ["They are fitted to E = −Σ J e·e over pairs of unit vectors, so a positive J favours parallel spins. There are 7 couplings, out to 6.5 Å, which take in those of longer bonds. Of the couplings, 4 are too small to tell from none, and taken as none. The fit misses the energies by 3.0 meV per spin, where those energies span 49 meV per spin. So large a misfit could hide weak couplings that matter, so the results are rough.", "All of one atom's couplings add up to: Co +45.3 meV. In such a sum each counts as positive where it favours this order. In the model, parallel spins lie 12 meV per spin above this order, with the structure held.", "In the model this order is stable against every small turn, so no spiral, canting or other order lies lower.", "In one direction its order has next to no stiffness, since its layers or chains are hardly coupled or since couplings cancel, and a lone layer or chain of such spins never quite orders. So the Monte Carlo's figure is only an estimate: the temperature at which the order spreads across the finite sample that was simulated, or across one of its layers. Whether and where the real crystal orders would depend on its anisotropy and on quantum fluctuations, which are left out.", "The magnons are from linear spin-wave theory without anisotropy. The long waves' speed in the slowest direction couldn't be settled.", "The remaining notes are on the crystal's structure and ground state.", "The crystal's relaxation moved far from the starting structure.", "Another structure of this formula, one from the Materials Project in space group P2_1/m, lies 26 meV per atom below the crystal."]}, "run_times": {"this_property": ["r²SCAN+U single point, 21 runs (spin-polarised): from 17 s (30 atoms, 45 k-points) to 58 s (60 atoms, 24 k-points) on 16 vCPUs, summing to 13 min.", "UppASD, classical Heisenberg Monte Carlo temperature scan with the model's ground state and spin waves (4 spins and 8 couplings per cell, supercells of some thousands of spins): 60 s on 16 vCPUs (AMD EPYC).", "Together these used 3.7 vCPU-hours."]}}